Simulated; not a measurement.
{"formula": "Th2Pt4BeSi3", "space_group": "P-4m2", "property": "plasma frequency and Fermi velocity", "method": {"name": "r²SCAN", "program": "The DFT code and BoltzTraP2 26.3.1", "known_error": "In our tests on 28 metals, its plasma frequencies missed the measured ones by 13% in the median and were mostly too high, most of all in the magnets Fe and FeSn, at 1.7 and 2.6 times the measured."}, "notes": ["BoltzTraP2 interpolated the bands from 300 irreducible k-points. The sums over the Fermi surface are at 300 K, without spin–orbit coupling. The plasma frequency is Drude's, unscreened. All electrons are taken to have one mean free path λ, which isn't calculated. Correlations that make electrons heavier are left out."], "structure": {"cell": {"a": 4.216, "c": 9.855}, "sites": [["Th", "2g", 0, 0.5, 0.2562], ["Pt", "1a", 0, 0, 0], ["Pt", "1b", 0.5, 0.5, 0], ["Pt", "2g", 0, 0.5, 0.6209], ["Be", "1c", 0.5, 0.5, 0.5], ["Si", "1d", 0, 0, 0.5], ["Si", "2g", 0, 0.5, 0.8657]], "relaxed_in": "r²SCAN", "starting_structure": "a calculated one from the Alexandria database"}, "values": {"plasma_frequency_eV": 3.78, "rms_fermi_velocity_1e5_m_per_s": 4.22, "resistivity_times_mean_free_path_1e-16_ohm_m2": 15.3, "lowest_plasma_frequency_eV": 2.56, "highest_plasma_frequency_eV": 4.26, "resistivity_times_mean_free_path_along_best_axis_1e-16_ohm_m2": 12.1, "resistivity_times_mean_free_path_along_worst_axis_1e-16_ohm_m2": 32.3}, "ground_state": {"method": "r²SCAN", "program": "dft", "energy_above_hull_meV_per_atom": 1, "magnetic_order": "none"}, "notes_on_the_results": {"notes": ["The plasma frequency is 4.26 eV in the ab plane and 2.56 along c, with a root mean square of 3.78. On their own k-mesh, these sums have 0.54 states per eV and atom at the Fermi level.", "The resistivity times λ is 12.1 × 10⁻¹⁶ Ω m² in the ab plane and 32.3 along c, with a harmonic mean of 15.3."]}, "run_times": {"this_property": ["r²SCAN single point with band energies (10 atoms, 256 k-points, bands at 56 k-points): 33 s on 4 vCPUs (Intel Xeon).", "r²SCAN single point with band energies, 4 runs (10 atoms, 256 k-points): from 17 s (bands at 126 k-points) to 39 s (bands at 320 k-points) on 16 vCPUs (Intel Xeon), summing to 99 s.", "BoltzTraP2, band interpolation and Boltzmann transport, 3 runs (10 atoms, 6 bands): from 4 s (56 irreducible k-points) to 4 s (300 irreducible k-points) on 4 vCPUs (Intel Xeon), summing to 12 s.", "Together these used 29 vCPU-minutes."]}}